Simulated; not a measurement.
{"formula": "Mg4Co", "space_group": "Ibam", "property": "electric field gradients and quadrupole couplings", "method": {"name": "r²SCAN", "program": "dft", "known_error": "In our tests on 74 crystals, none a known magnet or with a U, 83 quadrupole couplings lay typically 10% from the measured ones, but small ones can be far off, and in four salts with nearly degenerate d orbitals Fe's Mössbauer splittings were mostly 1.6 to 3 times too large."}, "notes": ["The gradients are for atoms at rest. Vzz is the tensor's principal value of largest size. A coupling is the size of eQVzz/h, for the isotope's tabulated quadrupole moment Q (Stone, IAEA, INDC(NDS)-0833, 2021). A site's number counts its element's sites in the structure's order.", "The gradients are those of the magnetic state, whose order, uneven filling of the orbitals or slight distortion can give a site a gradient or an asymmetry that the structure's symmetry forbids. Where it makes a site's atoms differ, the largest is given. An NQR line leaves out the hyperfine field of that order, which would split it.", "The remaining notes are on the crystal's structure and ground state.", "r²SCAN puts the magnetic metals Cr, Fe and Co too low in energy beside many of their compounds, so one that has been made can seem unstable, most of all where that element is among its competing phases.", "r²SCAN can give a metal moments that are too large, or that the real one lacks, and can choose the wrong order."], "caution": "Some of these results are doubtful; see the notes after them.", "values": {"sites": {"Mg1": {"Vzz_1e21_V_per_m2": -1.24, "asymmetry": 0.65, "isotope": "25Mg", "quadrupole_coupling_size_MHz": 5.97, "highest_NQR_line_MHz": 1.67}, "Mg2": {"Vzz_1e21_V_per_m2": -0.98, "asymmetry": 0.67, "isotope": "25Mg", "quadrupole_coupling_size_MHz": 4.7, "highest_NQR_line_MHz": 1.31}, "Co": {"Vzz_1e21_V_per_m2": -2.58, "asymmetry": 0.04, "Vzz_axis": "along b", "isotope": "59Co", "quadrupole_coupling_size_MHz": 26.2, "highest_NQR_line_MHz": 5.61}}}, "structure": {"cell": {"a": 5.92, "b": 12.886, "c": 5.104}, "sites": [["Mg", "8j", 0.1473, 0.1752, 0], ["Mg", "8j", 0.1596, 0.4141, 0], ["Co", "4a", 0, 0, 0.25]], "relaxed_in": "r²SCAN", "starting_structure": "a calculated one from the Alexandria database"}, "ground_state": {"method": "r²SCAN", "program": "dft", "energy_above_hull_meV_per_atom": 89, "magnetic_order": "ferromagnetic", "kind_of_order_is_decided_in_this_method": false}, "notes_on_the_results": {"notes": ["By Löwdin's projections, Co's d orbitals hold 8.07 electrons, and dxy + dx²−y² − (dxz + dyz)/2 − dz² is −0.20, with z along the axis of Vzz. These counts move charge from anions to cations, so they compare only between sites with like neighbours, and to about 0.03 electron. A positive imbalance makes Vzz more positive, but uneven p orbitals, which aren't counted, often outweigh it.", "At Mg1 and Mg2, a coarser mesh of k-points may change the gradient by up to a quarter, or by 0.04 × 10²¹ V/m² where it is small.", "The remaining notes are on the crystal's structure and ground state.", "The magnetic order is undecided, since the lowest states are too close to rank with confidence."]}, "run_times": {"this_property": ["r²SCAN single point with electric field gradients, 2 runs (10 atoms, spin-polarised): 65 s (960 k-points) and 1.7 min (2,048 k-points) on 16 vCPUs (Intel Xeon).", "r²SCAN single point (10 atoms, 480 k-points, spin-polarised): 29 s on 16 vCPUs (Intel Xeon).", "Together these used 52 vCPU-minutes."]}}